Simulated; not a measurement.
{"material": "Cmcm YGe(001) on P-62m TaN(10-11)", "family": "joints between two conductors", "design": {"substrate": "TaN", "film": "YGe", "fit": 1}, "method": "One abrupt interface between two stoichiometric slabs in vacuum, at 0 K, with the film strained to the substrate. Indices are on the axes of each space group's standard setting. Each crystal was relaxed beforehand in r²SCAN+rVV10 in VASP. The learned potential PET-MAD ranked its faces and endings, and with D3 chose the arrangement, and but for magnetic metals and some other magnets set the film's thinning and inner displacements and each slab's far face, which DFT holds as they are. r²SCAN+rVV10 in our DFT code (PAW, 480 eV, dipole correction) relaxed up to 6 Å on each side of the interface, and the same atoms of each slab alone, for up to three pairs of endings. The values are those of the pair with the highest work of separation less the cost of its two cuts, which is the potential's less what the bare slabs gain in DFT.", "check_against_measurements": {"summary": "The works were compared with published values for 30 pairs. The 6 pairs of solid elements, whose values rest on estimated surface energies, were 0.27 J/m² off (root mean square), but the 24 of a metal on a carbide, nitride or boride, mostly measured as liquid drops and then raised by 28% (the median by which the solid metals' calculated surface energies exceed their liquids' measured surface tensions), were 1.3 J/m² too high on average, and their differences hardly beat predicting none (1.15 against 1.26 J/m²). The work functions of 41 faces, nearly all of elements, were 0.31 eV off, and 0.11 eV too low on average. Works between other compounds, and the distance, are unchecked. About a fifth of the library was added after this comparison: most of its magnets, ordered alloys and semimetals, every crystal of over 24 atoms, and those with Pr, Nd or a noble gas.", "properties": {"work of separation": {"bar": "missed, with an error in a change of 1.18 J/m², against a bar of 0.45 and 1.44 for predicting no change", "least_change_taken_as_resolved": "1.45 J/m²"}, "contact potential": {"bar": "missed, with an error in a change of 0.41 eV, against a bar of 0.30 and 0.82 for predicting no change", "least_change_taken_as_resolved": "0.45 eV"}}}, "warnings": ["Nothing tests how far the two crystals would react in time, or whether this interface could be grown. Other faces, endings or oxygen contents can give very different values."], "caution": "Some of these results are doubtful; see the notes after them.", "substrate": {"formula": "TaN", "space_group": "P-62m", "lattice_lengths_A": [5.193, 5.193, 2.905], "face": "(10-11)", "cells_in_the_ending": 1, "outer_planes_before_relaxing": "N, Ta at 0.6 Å, TaN at 1.0 Å, Ta at 1.4 Å", "on_the_relaxed_bare_face": "each element's outermost atom lies at a depth of 0.0 Å for N and 0.6 Å for Ta", "bare_work_function_eV": 4.09}, "film": {"formula": "YGe", "space_group": "Cmcm", "lattice_lengths_A": [4.276, 10.685, 3.942], "face": "(001)", "cells_in_the_ending": 1, "outer_planes_before_relaxing": "YGe, YGe at 2.0 Å", "on_the_relaxed_bare_face": "each element's outermost atom lies at a depth of 0.0 Å for Ge and 0.1 Å for Y", "note": "The lattice lengths are the unstrained crystal's, and the bare levels the strained film's.", "bare_work_function_eV": 3.2}, "fit": "5 cells of YGe(001) on 4 of TaN(10-11), with [010] along [1-210], in 111.2 Å² and 180 atoms; the film is strained by +0.1% and −2.8% in the plane and +0.8% along its normal", "values": {"work_of_separation_J_per_m2": 2.09, "shortest_distance_across_A": 2.18, "contact_potential_eV": -0.9}, "standard_errors": {}, "definitions": {"work_of_separation_J_per_m2": "The energy to part the interface into two relaxed slabs, with the film still strained.", "shortest_distance_across_A": "The shortest distance between an atom of the substrate and one of the film.", "contact_potential_eV": "The film's work function less the substrate's, on the bare faces that join."}, "search": ["the learned potential PET-MAD, with D3's dispersion, relaxed 32 placings, and has a work of separation of 2.21 J/m² for this one", "TaN ends, before relaxing and in one cell of its face, in N, Ta at 0.6 Å, TaN at 1.0 Å, Ta at 1.4 Å", "YGe ends, before relaxing and in one cell of its face, in YGe, YGe at 2.0 Å"], "other_endings": [], "bonding": "shortest distance across 2.18 Å (Ge–N, the film's atom first); contacts within 1.17 times their covalent radii and 0.7 Å of both atoms' shortest: Ge–N 0.9 per nm² at 2.18 Å, Y–N 6.3 per nm² at 2.31–2.86 Å, Ge–Ta 8.1 per nm² at 2.65–3.31 Å, Y–Ta 4.5 per nm² at 2.97–3.46 Å", "structure": {"cell_A": [[10.385, 0.0, 0.0], [5.193, 10.707, 0.0], [0.0, 0.0, 38.4]], "symbols": "N Ta Ta N Ta N N Ta Ta N Ta N N Ta Ta N Ta N N Ta Ta N Ta N N Ta Ta N Ta N N Ta Ta N Ta N N Ta Ta N Ta N N Ta Ta N Ta N N Ta Ta N Ta N N Ta Ta N Ta N N Ta Ta N Ta N N Ta Ta N Ta N N Ta Ta N Ta N N Ta Ta N Ta N N Ta Ta N Ta N N Ta Ta N Ta N N Ta Ta N Ta N N Ta Ta N Ta N N Ta Ta N Ta N N Ta Ta N Ta N Y Ge Y Ge Y Ge Y Ge Y Ge Y Ge Y Ge Y Ge Y Ge Y Ge Y Ge Y Ge Y Ge Y Ge Y Ge Y Ge Y Ge Y Ge Y Ge Y Ge Y Ge Y Ge Y Ge Y Ge Y Ge Y Ge Y Ge Y Ge Y Ge Y Ge", "substrate_atoms": 120, "positions_from_the_learned_potential_A": [[6.16, 4.71, 7.43], [5.23, 3.07, 8.02], [2.59, 0.84, 8.31], [0.6, 1.02, 8.21], [2.62, 4.36, 8.68], [3.59, 2.4, 9.23], [6.2, 3.25, 9.8], [5.19, 1.42, 10.33], [5.18, 4.75, 10.72], [3.16, 4.73, 10.73], [2.6, 2.68, 11.13], [3.61, 0.85, 11.69], [1.01, 1.68, 12.22], [2.6, 5.2, 12.77], [5.19, 3.15, 13.18], [3.15, 3.15, 13.18], [2.59, 1.11, 13.58], [6.21, 4.62, 14.13], [1.0, 0.12, 14.68], [2.6, 3.62, 15.21], [5.21, 1.59, 15.64], [3.18, 1.58, 15.6], [5.2, 4.87, 16.04], [6.24, 3.06, 16.58], [3.61, 3.88, 17.11], [2.62, 2.01, 17.62], [10.39, 0.09, 18.17], [5.74, 5.34, 18.05], [5.2, 3.24, 18.46], [1.13, 1.66, 19.05], [8.76, 10.07, 7.43], [7.83, 8.43, 8.02], [5.19, 6.19, 8.31], [3.2, 6.37, 8.21], [5.22, 9.72, 8.68], [6.18, 7.75, 9.23], [8.8, 8.6, 9.8], [7.79, 6.77, 10.33], [7.78, 10.11, 10.72], [5.75, 10.08, 10.73], [5.2, 8.03, 11.13], [6.21, 6.21, 11.69], [3.61, 7.04, 12.22], [5.19, 10.55, 12.77], [7.79, 8.51, 13.18], [5.75, 8.51, 13.18], [5.19, 6.46, 13.59], [8.79, 9.99, 14.12], [3.61, 5.45, 14.66], [5.18, 8.98, 15.23], [7.76, 6.93, 15.61], [5.74, 6.93, 15.65], [7.78, 10.26, 16.02], [8.78, 8.43, 16.51], [6.13, 9.3, 17.09], [5.1, 7.32, 17.71], [12.87, 5.38, 17.91], [3.2, 0.02, 18.11], [7.71, 8.72, 18.34], [3.38, 6.77, 18.97], [11.36, 4.71, 7.43], [10.42, 3.07, 8.02], [7.78, 0.84, 8.31], [5.79, 1.02, 8.21], [7.81, 4.36, 8.68], [8.78, 2.4, 9.23], [11.4, 3.25, 9.8], [10.38, 1.42, 10.33], [10.37, 4.75, 10.72], [8.35, 4.73, 10.73], [7.79, 2.68, 11.13], [8.8, 0.85, 11.69], [6.21, 1.68, 12.22], [7.79, 5.2, 12.77], [10.39, 3.15, 13.18], [8.35, 3.15, 13.18], [7.79, 1.11, 13.59], [11.4, 4.63, 14.13], [6.2, 0.11, 14.67], [7.8, 3.62, 15.22], [10.4, 1.6, 15.65], [8.38, 1.57, 15.62], [10.36, 4.88, 16.02], [11.4, 3.09, 16.61], [8.8, 3.9, 17.13], [7.83, 2.0, 17.68], [5.25, 0.08, 18.14], [10.89, 5.38, 18.02], [10.36, 3.37, 18.56], [6.38, 1.55, 19.09], [13.95, 10.07, 7.43], [13.02, 8.43, 8.02], [10.38, 6.19, 8.31], [8.39, 6.37, 8.21], [10.41, 9.72, 8.68], [11.37, 7.75, 9.23], [13.99, 8.6, 9.8], [12.98, 6.77, 10.33], [12.97, 10.11, 10.72], [10.94, 10.08, 10.73], [10.39, 8.03, 11.13], [11.4, 6.21, 11.69], [8.8, 7.04, 12.22], [10.39, 10.55, 12.77], [12.98, 8.51, 13.18], [10.94, 8.51, 13.18], [10.38, 6.46, 13.58], [13.99, 9.98, 14.12], [8.79, 5.45, 14.66], [10.37, 8.99, 15.21], [12.95, 6.92, 15.6], [10.91, 6.94, 15.61], [12.99, 10.23, 16.04], [13.99, 8.38, 16.55], [11.34, 9.26, 17.07], [10.26, 7.36, 17.67], [7.72, 5.35, 18.11], [13.56, 10.62, 18.07], [12.85, 8.5, 18.34], [8.58, 6.94, 18.88], [5.46, 1.11, 30.93], [8.57, 1.11, 30.97], [7.82, 3.25, 28.95], [4.93, 3.25, 28.96], [5.48, 1.11, 26.93], [8.37, 1.11, 26.92], [7.79, 3.24, 24.98], [4.9, 3.25, 24.97], [5.43, 1.13, 22.98], [8.3, 1.19, 22.95], [7.76, 3.27, 20.8], [4.8, 3.36, 21.07], [5.46, 9.67, 30.93], [8.57, 9.67, 30.97], [2.63, 1.11, 28.95], [10.12, 1.11, 28.96], [5.48, 9.67, 26.93], [8.37, 9.68, 26.92], [2.59, 1.08, 24.94], [10.09, 1.1, 24.94], [5.42, 9.73, 22.84], [8.4, 9.67, 22.95], [2.74, 0.62, 20.43], [10.29, 1.43, 20.73], [10.66, 7.53, 30.93], [13.77, 7.53, 30.97], [13.02, 9.67, 28.95], [10.12, 9.68, 28.96], [10.68, 7.53, 26.93], [13.56, 7.53, 26.92], [12.99, 9.68, 24.92], [10.1, 9.67, 24.91], [10.77, 7.55, 22.86], [13.7, 7.55, 22.97], [12.98, 10.68, 20.33], [10.69, 8.89, 20.16], [5.46, 5.39, 30.93], [8.57, 5.39, 30.97], [7.82, 7.53, 28.95], [4.93, 7.54, 28.96], [5.48, 5.39, 26.93], [8.37, 5.39, 26.92], [7.82, 7.54, 24.9], [4.92, 7.55, 24.94], [5.53, 5.38, 23.08], [8.45, 5.29, 22.93], [8.02, 7.39, 21.04], [5.69, 8.89, 20.09], [10.66, 3.25, 30.93], [3.38, 3.25, 30.97], [2.63, 5.39, 28.95], [10.12, 5.39, 28.96], [10.68, 3.25, 26.93], [3.17, 3.25, 26.92], [12.98, 5.41, 24.95], [10.12, 5.38, 24.95], [10.71, 3.19, 22.97], [3.19, 3.25, 22.94], [2.79, 5.61, 20.91], [10.15, 5.21, 20.94]], "relaxed_positions_A": [[6.16, 4.71, 7.43], [5.23, 3.07, 8.02], [2.59, 0.84, 8.31], [0.6, 1.02, 8.21], [2.62, 4.36, 8.68], [3.59, 2.4, 9.23], [6.2, 3.25, 9.8], [5.19, 1.42, 10.33], [5.18, 4.75, 10.72], [3.16, 4.73, 10.73], [2.6, 2.68, 11.13], [3.61, 0.85, 11.69], [1.01, 1.68, 12.22], [2.6, 5.2, 12.77], [5.19, 3.15, 13.18], [3.15, 3.15, 13.18], [2.59, 1.11, 13.58], [6.22, 4.63, 14.13], [1.01, 0.11, 14.67], [2.59, 3.62, 15.21], [5.21, 1.59, 15.62], [3.17, 1.58, 15.59], [5.2, 4.88, 16.04], [6.24, 3.06, 16.58], [3.62, 3.87, 17.08], [2.64, 2.03, 17.63], [10.4, 0.08, 18.15], [5.73, 5.33, 18.04], [5.2, 3.23, 18.47], [1.13, 1.63, 18.99], [8.76, 10.07, 7.43], [7.83, 8.43, 8.02], [5.19, 6.19, 8.31], [3.2, 6.37, 8.21], [5.22, 9.72, 8.68], [6.18, 7.75, 9.23], [8.8, 8.6, 9.8], [7.79, 6.77, 10.33], [7.78, 10.11, 10.72], [5.75, 10.08, 10.73], [5.2, 8.03, 11.13], [6.21, 6.21, 11.69], [3.61, 7.04, 12.22], [5.19, 10.55, 12.77], [7.79, 8.51, 13.18], [5.75, 8.51, 13.18], [5.19, 6.46, 13.59], [8.8, 9.99, 14.12], [3.62, 5.45, 14.65], [5.18, 8.98, 15.23], [7.77, 6.94, 15.6], [5.74, 6.93, 15.64], [7.79, 10.26, 16.02], [8.8, 8.42, 16.51], [6.16, 9.28, 17.08], [5.15, 7.33, 17.7], [12.89, 5.39, 17.89], [3.19, 0.03, 18.06], [7.76, 8.72, 18.35], [3.43, 6.79, 18.96], [11.36, 4.71, 7.43], [10.42, 3.07, 8.02], [7.78, 0.84, 8.31], [5.79, 1.02, 8.21], [7.81, 4.36, 8.68], [8.78, 2.4, 9.23], [11.4, 3.25, 9.8], [10.38, 1.42, 10.33], [10.37, 4.75, 10.72], [8.35, 4.73, 10.73], [7.79, 2.68, 11.13], [8.8, 0.85, 11.69], [6.21, 1.68, 12.22], [7.79, 5.2, 12.77], [10.39, 3.15, 13.18], [8.35, 3.15, 13.18], [7.79, 1.11, 13.59], [11.4, 4.63, 14.13], [6.21, 0.1, 14.66], [7.8, 3.62, 15.23], [10.4, 1.6, 15.64], [8.37, 1.57, 15.61], [10.37, 4.88, 16.02], [11.41, 3.09, 16.6], [8.81, 3.9, 17.1], [7.83, 2.0, 17.67], [5.24, 0.07, 18.09], [10.9, 5.37, 17.99], [10.38, 3.36, 18.55], [6.38, 1.56, 19.02], [13.95, 10.07, 7.43], [13.02, 8.43, 8.02], [10.38, 6.19, 8.31], [8.39, 6.37, 8.21], [10.41, 9.72, 8.68], [11.37, 7.75, 9.23], [13.99, 8.6, 9.8], [12.98, 6.77, 10.33], [12.97, 10.11, 10.72], [10.94, 10.08, 10.73], [10.39, 8.03, 11.13], [11.4, 6.21, 11.69], [8.8, 7.04, 12.22], [10.39, 10.55, 12.77], [12.98, 8.51, 13.18], [10.94, 8.51, 13.18], [10.38, 6.46, 13.58], [14.0, 9.98, 14.13], [8.8, 5.45, 14.66], [10.38, 8.98, 15.21], [12.97, 6.94, 15.58], [10.92, 6.93, 15.6], [12.99, 10.23, 16.04], [14.0, 8.39, 16.56], [11.37, 9.24, 17.06], [10.31, 7.36, 17.67], [7.74, 5.38, 18.08], [13.56, 10.64, 18.07], [12.87, 8.49, 18.38], [8.65, 6.95, 18.87], [5.42, 1.08, 30.97], [8.53, 1.08, 31.01], [7.78, 3.22, 28.98], [4.89, 3.23, 29.0], [5.44, 1.08, 26.97], [8.33, 1.08, 26.95], [7.8, 3.21, 25.02], [4.92, 3.22, 25.0], [5.44, 1.11, 22.99], [8.35, 1.16, 22.97], [7.77, 3.3, 20.82], [4.86, 3.37, 21.09], [5.42, 9.65, 30.97], [8.53, 9.65, 31.01], [2.59, 1.08, 28.98], [10.08, 1.09, 29.0], [5.44, 9.65, 26.97], [8.33, 9.65, 26.95], [2.6, 1.05, 24.97], [10.13, 1.08, 24.96], [5.42, 9.68, 22.85], [8.4, 9.65, 22.98], [2.77, 0.64, 20.43], [10.27, 1.35, 20.76], [10.62, 7.51, 30.97], [13.73, 7.51, 31.01], [12.97, 9.65, 28.98], [10.08, 9.65, 29.0], [10.64, 7.51, 26.97], [13.52, 7.51, 26.95], [12.99, 9.66, 24.95], [10.11, 9.65, 24.91], [10.79, 7.55, 22.8], [13.74, 7.53, 22.99], [12.9, 10.72, 20.34], [10.52, 9.05, 20.14], [5.42, 5.37, 30.97], [8.53, 5.37, 31.01], [7.78, 7.51, 28.98], [4.89, 7.51, 29.0], [5.44, 5.37, 26.97], [8.33, 5.37, 26.95], [7.83, 7.54, 24.95], [4.94, 7.54, 24.96], [5.56, 5.36, 23.12], [8.48, 5.27, 22.95], [8.01, 7.37, 21.05], [5.72, 8.9, 20.08], [10.62, 3.22, 30.97], [3.34, 3.22, 31.01], [2.59, 5.36, 28.98], [10.08, 5.37, 29.0], [10.64, 3.22, 26.97], [3.13, 3.22, 26.95], [12.99, 5.4, 24.97], [10.14, 5.38, 24.96], [10.74, 3.16, 22.97], [3.22, 3.22, 22.96], [2.88, 5.59, 20.94], [10.19, 5.19, 20.93]], "largest_force_eV_per_A": 0.07}, "notes_on_the_results": {"warnings": ["The joined cell has rearranged, moving an atom of Ge in YGe by 1.9 Å, and another search could end elsewhere."]}, "run_times": ["structure search with the learned potential PET-MAD and D3 (180 atoms): 221 s on 16 vCPUs (Intel Xeon).", "r²SCAN+rVV10 relaxation of a slab in our DFT code, 3 runs (60 to 180 atoms): 103 to 469 s each on 16 vCPUs (Intel Xeon).", "r²SCAN+rVV10 single point of a slab in our DFT code (180 atoms): 218 s on 60 vCPUs (AMD EPYC).", "r²SCAN+rVV10 single point of a slab in our DFT code, 2 runs (60 to 120 atoms): 86 to 205 s each on 16 vCPUs (Intel Xeon)."]}